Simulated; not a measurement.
{"formula": "K2IF", "space_group": "P4/nmm", "property": "relaxed structure and formation energy", "method": {"name": "r²SCAN+rVV10", "program": "dft"}, "notes": ["A learned potential took the relaxation's first steps, and DFT finished it. No distortion of lower symmetry was looked for, except any that an order of spins or orbitals brings, so the crystal may be unstable against one.", "The values with spin–orbit coupling rest on a further run, with no atom moved. All the others leave it out.", "The hull is built from a list of measured and predicted phases of these elements, in the same method. Most of those were relaxed by a learned potential and then loosely by DFT, which in a few left the potential's cell as it was.", "A label such as K1 counts that element's sites, in the structure's order.", "The formation energy is relative to bcc K, solid I₂ and F₂ molecules.", "Our list of phases has no other structure of this formula, so none was compared.", "The gap of a halide in r²SCAN+rVV10 is typically 25 to 35% too narrow, by our tests.", "With spin–orbit coupling a gap in r²SCAN+rVV10 is usually too narrow, so it needn't be nearer the real one than the gap without."], "structure": {"origin_choice": 2, "cell": {"a": 4.954, "c": 9.805}, "sites": [["K", "2a", 0.75, 0.25, 0], ["K", "2c", 0.25, 0.25, 0.3346], ["I", "2c", 0.25, 0.25, 0.6948], ["F", "2c", 0.25, 0.25, 0.0814]], "relaxed_in": "r²SCAN+rVV10", "before_relaxation": {"source": "a calculated one from the Alexandria database", "space_group": "P4/nmm", "origin_choice": 2, "cell": {"a": 5.075, "c": 10.162}, "sites": [["K", "2a", 0.75, 0.25, 0], ["K", "2c", 0.25, 0.25, 0.3311], ["I", "2c", 0.25, 0.25, 0.6865], ["F", "2c", 0.25, 0.25, 0.0796]]}}, "values": {"formation_energy_eV_per_atom": -2.327, "energy_above_hull_meV_per_atom": 3, "cohesive_energy_eV_per_atom": 3.37, "band_gap_eV": 4.92, "gap_is_direct": false, "least_direct_gap_eV": 4.93, "density_g_per_cm3": 3.09, "volume_Å3_per_atom": 30.08, "magnetic_order": "none", "formation_energy_with_spin_orbit_eV_per_atom": -2.32, "band_gap_with_spin_orbit_eV": 4.62, "least_direct_gap_with_spin_orbit_eV": 4.63, "dimensions_of_bonding": 3, "is_polar": false, "nearest_neighbours_Å": {"K–F": 2.48, "K–I": 3.52}, "neighbours": {"K1": "4 F at 2.60 Å, 4 K at 3.50 Å and 4 I at 3.88 Å [KF₄I₄ triangular dodecahedron]", "K2": "1 F at 2.48 Å and 5 I (4 at 3.52 and 1 at 3.53 Å) [KFI₅ octahedron, angles 85 to 95°]", "I": "9 K (4 at 3.52, 1 at 3.53 and 4 at 3.88 Å)", "F": "5 K (1 at 2.48 and 4 at 2.60 Å)"}, "lowest_mixture_of_other_formulas": [{"formula": "KF", "space_group": "Fm-3m", "share_of_atoms": 0.5, "formation_energy_eV_per_atom": -2.967, "structure_is_from": "the Materials Project"}, {"formula": "KI", "space_group": "Fm-3m", "share_of_atoms": 0.5, "formation_energy_eV_per_atom": -1.693, "structure_is_from": "the Materials Project"}], "energy_above_that_mixture_meV_per_atom": 3}, "notes_on_the_results": {"notes": ["The relaxed crystal is itself among the listed phases, one from Alexandria.", "No moments survive from a start with parallel spins.", "The band gap is indirect, from Z to Γ. The least direct gap lies at Γ."], "on_the_method": {"known_error": "On compounds with a large volume per atom in our tests, it missed measured formation enthalpies by 0.06 eV per atom and volumes by 1.7% on average. Its competing phases and elements may have used any of our builds. Put on one zero, their energies agreed within 0.13 meV per atom in nine of ten, but about one magnetic run in fifty ended in another state."}}, "run_times": {"relaxation_and_ground_state": ["The learned potential PET-MAD, first guess at the structure, which DFT may not use (8 atoms): 11 s on 4 vCPUs (Intel Xeon).", "r²SCAN+rVV10 single point, 3 runs (8 atoms): from 6 s (32 k-points) to 12 s (75 k-points, spin-polarised) on 4 vCPUs (Intel Xeon), summing to 27 s.", "r²SCAN+rVV10 relaxation (8 atoms, 75 k-points, 5 steps): 12 s on 4 vCPUs (Intel Xeon).", "r²SCAN+rVV10 single point with band energies, 2 runs (8 atoms, 75 k-points): 6 s (bands at 12 k-points) and 11 s (bands at 46 k-points) on 4 vCPUs (Intel Xeon).", "r²SCAN+rVV10+SOC single point with band energies, 2 runs (8 atoms, 32 k-points): 5 s (with a search for the band edges over many further k-points) and 9 s (bands at 11 k-points) on 16 vCPUs (Intel Xeon).", "Together these used 8.2 vCPU-minutes."]}}